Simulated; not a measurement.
{"film": "amorphous In–Zn oxide (In:Zn = 2:1)", "defect": "an oxygen vacancy", "method": "Plane-wave PAW DFT in VASP 6.6.1, with the potentials In_d, Ga_d_GW, Zn, O and H, at 450 eV, in a periodic amorphous cell of about 72 metal atoms, made self-consistent at the one k-point (¼, ¼, ¼). Each run begins with a rough one in PBEsol, which in a charged cell gives a BRMIX warning, as it starts from neutral atoms. Every run is a single point at a structure that r²SCAN relaxed in our DFT code, in a cell that a learned potential had quenched. A defect's structure is a minimum from a search about one site. It needn't be the lowest there, nor its charge the stable one. The cell has one defect for about 100 O, and a uniform background cancels any charge. Its O are matched to the perfect film's by the least movement, which also names any vacant site, and a distance from the defect is from the nearest of that site and its H. r²SCAN and LAK are meta-GGAs, and HSE06 is a screened hybrid. A quadrupole coupling, as NMR sees it, is C_Q = eQV_zz/h, where V_zz is the largest principal value in size of the electric field gradient at the nucleus, with the atoms at rest and no spin. η is that tensor's asymmetry, from 0 to 1, and near 1 the sign of C_Q means little. Q is 2.85783 for ²H, −25.58 for ¹⁷O, 772 for ¹¹⁵In, 107 for ⁷¹Ga and 122 for ⁶⁷Zn, in mb (Pyykkö, Mol. Phys. 116, 1328, 2018), the last good to 8%. The cores are frozen, so their polarisation is left out. The atoms described are any H, any hydroxyl's O, the nearest metal to any H on metal and, where electrons are trapped, the nearby metal or pair of metals whose spheres gain most s electrons in r²SCAN. Beside an H, those must also match the metals that hold the electrons in our DFT code. If that leaves no O or no metal, the most changed one is added, which is that within 4 Å whose 1s level the defect moves most, up or down. In, Ga and Zn count as bonded to O within 2.65, 2.35 and 2.5 Å, and to H within 2.45, 2.2 and 2.25, and H to O within 1.3.", "film's_making": "The film is modelled by 8 cubic, periodic and stoichiometric cells of 168 atoms, with no surface and no hydrogen of their own. A learned potential cooled each from a melt, at 30 K/ps from 1,900 to 700 K, at no pressure. Most compositions were cooled more slowly, but those like this one then tend to crystallise. r²SCAN relaxed the cells to zero pressure, though a cube keeps a shear stress of about 1 GPa, and aged them: it put a vacancy (neutral, and +2) or a proton at each O, or a hydride beside each metal atom, relaxed, undid that and relaxed again, and kept any form that was over 0.04 eV lower with no O–O or metal–metal bond. A wider search can still find lower ones. A sputtered or ALD film isn't made so, and its structure may differ.", "known_errors": "Against PySCF's r²SCAN with all electrons in 11 small molecules, the gradients at In, Ga and Zn were on average 10 to 12% too small with the usual potentials, and 2 to 4% with semicore ones, which free the next s and p shells. With either they were about 4% too small at O, and 3% too large at H. In four cells of amorphous InGaZnO₄, semicore potentials raised In's by 10%, Ga's by 9% and Zn's by 4%. No value here is corrected for that. In five defects' cells with the usual potentials, a cutoff of 600 eV or four k-points moved an element's in r²SCAN by under 1% on average. No larger cell was tried, and no second code has repeated a film.", "lab_check": "Against seven measured couplings of Zn, Ga and O in crystalline oxides and hydroxides, r²SCAN's median miss was 20%, which misses our bar of 15%, LAK's 20% and HSE06's 18%. r²SCAN's were 20 to 26% too small at three Ga, 43% at the one Zn, and up to 17% too large at three O. With semicore potentials, which we tried afterwards, its median miss was 18%. We found none at In or H, or in a film.", "series": "Quadrupole couplings: oxygen vacancies in amorphous In–Zn oxide (In:Zn = 2:1)", "cell": {"name": "cell 1, site 95", "atoms_with_no_defect": "In48 Zn24 O96", "side_Å": 13.05, "film's_density_g/cm³": 6.48}, "charge": "+2", "metals_about_the_vacant_site_in_the_perfect_film": "In3", "atoms_within_4_Å_of_the_defect_or_described_below,_by_their_numbers_in_this_cell,_xyz_in_Å": "the vacant site: 0.00 0.00 0.00; O 79: -1.72 -0.95 0.01; In 41: 2.15 -0.23 0.15; In 25: -1.87 1.10 -0.29; O 99: 1.65 0.35 -1.76; O 77: 1.37 -2.24 0.03; In 18: -0.64 -2.66 -0.30; O 145: 1.71 0.42 2.13; O 106: -1.64 0.11 2.57; O 146: 1.13 2.89 0.33; O 163: -1.81 1.09 -2.38; In 3: 0.08 -0.89 3.13; O 91: -0.58 -2.77 1.91; In 38: 2.29 2.38 -1.35; O 73: -0.97 -2.46 -2.42; O 147: -1.77 3.18 -0.26; In 24: -3.06 -1.18 1.68; O 97: -3.72 0.67 0.60; In 31: 1.35 2.61 2.47; O 131: 3.69 1.28 -0.07; In 6: -1.81 -0.83 -3.38", "about_this_form": ["The film doesn't go back once this defect is undone, so its changes include a lasting rearrangement."], "nuclei": [{"nucleus": "¹⁷O of atom 145", "is": "the most changed O within 4 Å", "neighbours_(and_how_many_O_each_metal_has)": "In at 2.13 Å (5 O), In at 2.22 Å (5 O), In at 2.25 Å (5 O), In at 2.31 Å (6 O)", "from_the_defect_Å": 2.76, "in_the_perfect_film": "In at 2.18 Å (6 O), In at 2.18 Å (5 O), In at 2.19 Å (6 O), In at 2.30 Å (6 O)", "moved_from_there_Å": 0.16, "in_the_perfect_film_in_r²SCAN": {"C_Q_MHz": -1.83, "η": 0.06}, "C_Q_MHz": {"r²SCAN": 2.77, "LAK": 2.76, "HSE06": 2.82}, "η": {"r²SCAN": 0.77, "LAK": 0.7, "HSE06": 0.83}}, {"nucleus": "¹¹⁵In of atom 18", "is": "the most changed metal within 4 Å", "neighbours": "O at 2.05, 2.08, 2.16, 2.19 and 2.21 Å; nearest metal In at 3.04 Å", "from_the_defect_Å": 2.76, "in_the_perfect_film": "O at 2.04, 2.09, 2.13, 2.16 and 2.18 Å; nearest metal In at 3.12 Å", "moved_from_there_Å": 0.63, "in_the_perfect_film_in_r²SCAN": {"C_Q_MHz": 275, "η": 0.54}, "C_Q_MHz": {"r²SCAN": 168, "LAK": 166, "HSE06": 178}, "η": {"r²SCAN": 0.34, "LAK": 0.34, "HSE06": 0.36}}], "other_atoms_within_4_Å": {"columns": "the atom (and its neighbours), its distance from the defect in Å, C_Q in MHz in the perfect film in r²SCAN, the same here in r²SCAN, LAK and HSE06, and η here in r²SCAN", "rows": ["O 79 (In3) 1.96 4.59 5.77 5.45 6.05 0.84", "In 41 (5 O, was 6 O) 2.17 191 179 176 189 0.58", "In 25 (4 O) 2.19 191 362 356 384 0.61", "O 99 (In3, was In4) 2.43 -1.93 -4.85 -4.56 -5.13 0.91", "O 77 (In4) 2.63 -1.83 1.54 -1.47 1.63 1.00", "O 106 (In3) 3.06 3.38 3.33 2.99 3.61 0.31", "O 146 (In2Zn) 3.12 5.00 4.98 4.57 5.27 0.46", "O 163 (In3Zn) 3.18 -1.42 -1.92 -1.75 -2.07 0.88", "In 3 (6 O) 3.25 -182 -229 -227 -243 0.18", "O 91 (In4) 3.42 -1.94 -1.95 -1.81 -2.08 0.24", "In 38 (5 O, was 4 O) 3.57 -286 -218 -216 -232 0.71", "O 73 (In3Zn, was In3) 3.58 -4.19 -2.64 -2.42 -2.84 0.34", "O 147 (In3Zn) 3.64 3.14 4.12 3.92 4.33 0.83", "In 24 (6 O) 3.69 -121 233 230 243 0.45", "O 97 (In4) 3.82 2.88 2.79 2.66 2.86 0.28", "In 31 (5 O) 3.84 232 304 301 323 0.26", "O 131 (In4) 3.91 -2.33 1.37 1.32 1.39 0.68", "In 6 (6 O) 3.92 -327 -262 -261 -275 0.09"]}, "run_times": ["r²SCAN ground state, with core levels and field gradients, in VASP, 2 runs (167 to 168 atoms): 677 to 822 s each on 16 vCPUs (AMD EPYC, Intel Xeon).", "LAK ground state, with core levels and field gradients, in VASP (167 atoms): 1,316 s on 16 vCPUs (Intel Xeon).", "HSE06 ground state, with core levels and field gradients, in VASP (167 atoms): 3,871 s on 16 vCPUs (AMD EPYC)."]}